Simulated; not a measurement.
{"formula": "CaSn7", "space_group": "Fm-3m", "property": "optical response and colour of a metal", "method": {"name": "r²SCAN", "program": "dft", "known_error": "In our tests on 21 metals, its reflectance near 633 nm missed the measured one by 4 percentage points in the median, but by 19 to 28 in copper, TiN and AuAl₂, and in an earlier test by 38 in VN."}, "notes": ["The spectrum is that of independent particles, without local fields or spin–orbit coupling. The free electrons' damping isn't calculated, but taken as 0.1 eV. The transitions between bands are smeared by 0.1 eV, and their lifetimes, which would smooth peaks and dips, are left out.", "A reflectance is a flat surface's at normal incidence, and the colour is that of its mirror reflection in daylight. They and ε are means over polarisations. The film is free-standing and has that mean ε, and the sunlight is AM1.5G. The sphere is far smaller than the wavelength, and a value for a range is a mean over photon energy.", "The lowest plasmon is taken as the first energy at which ε₁ rises through zero with an ε₂ under 2, or under 5 if that zero is sharp. The strongest peak of energy loss can lie far higher. Over 8 eV ε₁ often grazes zero, so the plasmon can be many eV wide, and another zero could have counted. Its energy hasn't been tested against measurement.", "The remaining notes are on the crystal's structure and ground state.", "r²SCAN puts grey tin, the reference for Sn, about 0.1 eV per atom too far below white tin, the metal (against the real difference in Mehl et al., arXiv:2010.07168). So a metal's formation energy can be about 0.1 eV too high for each Sn atom, as our fit to measured intermetallics also finds, with a wide scatter. That changes its energy above the hull only where elemental Sn is a competing phase."], "structure": {"cell": {"a": 9.528}, "sites": [["Ca", "4a", 0, 0, 0], ["Sn", "4b", 0.5, 0.5, 0.5], ["Sn", "24d", 0, 0.25, 0.25]], "relaxed_in": "r²SCAN", "starting_structure": "a calculated one from the Alexandria database"}, "values": {"unscreened_plasma_energy_of_free_electrons_eV": 5.48, "lowest_plasmon_eV": 13.18, "interband_onset_eV": null, "reflectance_percent": {"450 nm": 85, "550 nm": 85, "633 nm": 85, "650 nm": 85}, "permittivity_at_633_nm": {"ε1": -35, "ε2": 22}, "interband_ε2": {"0.5 eV": 364, "0.75 eV": 202, "1 eV": 86, "1.25 eV": 48, "1.5 eV": 32, "2 eV": 21, "3 eV": 6.7, "5 eV": 2.9}, "plasmonic_quality_−ε1/ε2_at_633_nm": 1.6, "colour_CIELAB": {"L*": 94, "a*": 0, "b*": 0, "C*": 0}, "sunlight_absorbed_by_an_opaque_piece_percent": 13, "daylight_through_a_10_nm_film_percent": 13, "absorption_of_a_small_sphere_in_water_um2_per_um3": {"400 to 700 nm": 5.4, "700 to 1350 nm": 1.1}, "mean_interband_ε2_from_800_to_2500_nm": 126}, "ground_state": {"method": "r²SCAN", "program": "dft", "energy_above_hull_meV_per_atom": 175, "magnetic_order": "none"}, "notes_on_the_results": {"notes": ["With the transitions between bands, the lowest plasmon lies at 13.18 eV, where the mean ε₁ rises through zero and ε₂, with the free electrons' part, is 0.16.", "The mean ε₂ of the transitions between bands is already over 1 at 0.3 eV, the lowest energy that is looked at, so no onset is given. A clear window, in which it stays under 1 just above the plasmon, is looked for only where the plasmon lies under 5 eV.", "The absorption of a small sphere of it in water has no strong, clear peak between 0.5 and 5 eV, but rises to 101 μm² per μm³ by 5 eV. The sphere's plasmon needs ε₁ near −3.5 and a small ε₂."]}, "run_times": {"this_property": ["r²SCAN single point with independent-particle optics (8 atoms, 7×7×7 k-mesh, 121 bands, k·p interpolation between the k-points): 57 s on 4 vCPUs (AMD EPYC)."]}}